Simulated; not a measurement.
{"material": "amorphous SiO₂/largely crystalline HfO₂ with an oxide layer of 50% Ba and 50% Dy", "family": "dipole layers between amorphous silica and largely crystalline hafnia", "design": {"dopant": "Dy", "codopant": "Ba", "share": 50}, "added_cations_1e14_per_cm2": {"Ba": 3.63, "Dy": 3.63}, "method": "Learned potentials made this structure. NEP89 quenched the two films, and PET-MAD relaxed them, and then, with every mass set to 25 u, melted the middle of the stack at 5000 K, held it at 3200 K for 4.5 ps, cooled it to 1400 K in 9 ps and then to 100 K, and relaxed it. r²SCAN in our DFT code at 500 eV (PAW, Γ point, dipole correction) then relaxed it for up to 12 steps, towards 0.12 eV/Å. Atoms tagged 0 stayed where the potentials put them, and those tagged 2 moved as one body. The undoped stacks' and crystalline oxides' values were calculated beforehand in our DFT code, with the same PAW files. A threshold shift is the vacuum step of a blank, which is the same stack with a layer of HfO₂, less this stack's. The learned potential is poor for open 4f shells, so it melted Y in place of Dy, and only the DFT relaxation tells the two apart. There Dy is trivalent, with its 4f electrons held in the core, so their levels are left out of the gap.", "check_against_measurements": "This method missed its check: for six elements, differences between mean shifts were 0.32 V off, where 0.25 was allowed and predicting no change gives 0.44. That supports a large change's direction, and not its size. The other quantities are unchecked. No measured shift was compared for Ba. Measured with Dy alone, in other stacks: about −0.25 V from a 1 nm cap, of which an unknown share reached the interface (Van Elshocht et al., Journal of Vacuum Science and Technology B 27, 209, 2009).", "limits": "There is no silicon channel, gate metal or fixed charge, and the layer was put at the interface by hand. The potentials have no explicit long-range electrostatics. PET-MAD's energies favour large dipoles more than r²SCAN's do, so it probably exaggerates differences between layers. The slab's free faces can set its gap. The melt's height is fixed by an assumed volume for each oxide, which the added thickness mostly repeats.", "note": "This is one small glass. Its step scatters from glass to glass by 0.6 to 1.2 V, depending on the layer, so only the mean of many is a prediction. A state's shares are as our DFT code divides it among the atoms, and another division would give other shares.", "caution": "Some of these results are doubtful; see the notes after them.", "zero_of_the_shifts": "The blank only adds HfO₂ to HfO₂, which should shift nothing, yet its vacuum step lies 0.26 ± 0.05 V from that of the stack with no layer, for an unknown cause. So the zero of these shifts is unsure by about that much, and those from the blank were mostly more negative than the measured ones.", "threshold_shift_of_all_cells_V": {"mean": -0.98, "standard_error": 0.08, "cells": 128, "mean_from_the_stack_with_no_layer": -0.715}, "r2SCAN": {"vacuum_step_hafnia_less_silica_eV": -0.101, "slab_gap_eV": 3.425, "highest_filled_state_shares": {"Si": 0.01, "O": 0.95, "Hf": 0.01, "Dy": 0.02, "Ba": 0.01}, "lowest_empty_state_shares": {"Si": 0.36, "O": 0.62, "Hf": 0.0, "Dy": 0.0, "Ba": 0.01}, "threshold_shift_V": -1.439, "largest_force_left_eV_per_angstrom": 0.084, "dopants": {"Ba": {"effective_coordination_number": 5.42, "oxygen_bond_angstrom": 2.721, "share_of_its_oxygens_on_Si": 0.63, "share_of_its_oxygens_on_Hf": 0.37}, "Dy": {"effective_coordination_number": 5.45, "oxygen_bond_angstrom": 2.259, "share_of_its_oxygens_on_Si": 0.5, "share_of_its_oxygens_on_Hf": 0.5}}, "Si_O_Si_bridges": 42, "oxygens_on_one_Si": 13, "O_O_bonds": 0}, "structure_from_the_learned_potentials": {"cell_angstrom": [10.5, 10.5, 30.0], "elements": "Si O Si O O O O Si Si Si O Si Si O O O O O Si O O O Si Si O O Si O O Si Si O Si O O O O O Si O O Si O O O O O Si Si O O O O Si Si O O O O O O Si Si O O O O Si O Si O O O Hf Hf O Hf Hf O Hf Hf O O O O O O O O O Hf Hf Hf O O O O O O O Hf Hf Hf Hf O O O O Hf O O O Hf O O Hf O O O O O Hf O O O O O Hf O O O O Hf O Hf Hf Hf Hf O O O O O Hf O Dy O Ba O O Dy Dy O Ba Dy Ba O O Ba O O O", "tags": "111110010000110110011101010101100001001110000101001011000001110010111011222111211211211111222111121211121212111112122212112122121112111112111221111111111111111111", "positions_angstrom": [[5.257, 7.205, 11.611], [10.176, 8.012, 10.807], [1.503, 4.162, 10.669], [2.747, 1.025, 12.715], [7.028, 9.469, 14.167], [4.228, 0.771, 6.173], [3.615, 0.023, 8.528], [10.032, 6.474, 10.272], [8.544, 1.323, 6.289], [1.654, 8.799, 6.793], [7.317, 7.693, 6.27], [6.32, 3.353, 6.325], [7.018, 5.444, 9.873], [5.394, 4.924, 9.416], [10.498, 6.438, 8.714], [6.446, 6.148, 11.291], [8.615, 5.745, 10.43], [3.289, 8.769, 6.624], [4.272, 9.977, 7.143], [5.791, 8.747, 11.825], [0.385, 0.162, 12.169], [10.059, 8.653, 13.16], [1.027, 1.058, 6.004], [7.04, 2.422, 9.092], [3.034, 5.487, 8.19], [7.176, 0.955, 9.704], [7.544, 6.204, 6.913], [1.284, 6.905, 14.028], [8.376, 9.32, 8.153], [3.253, 7.356, 17.339], [7.092, 10.293, 15.661], [3.107, 3.1, 7.299], [0.102, 6.146, 7.134], [7.594, 2.522, 5.74], [7.888, 10.376, 5.873], [8.165, 9.75, 11.839], [9.104, 5.886, 6.606], [1.35, 9.315, 8.335], [1.53, 1.251, 11.719], [9.687, 10.425, 10.093], [0.597, 5.458, 11.07], [2.081, 4.222, 7.834], [1.308, 1.248, 7.61], [0.946, 4.78, 6.827], [2.177, 1.953, 5.226], [1.154, 2.9, 11.678], [8.712, 1.345, 7.933], [6.752, 9.902, 12.576], [7.343, 9.203, 6.873], [6.665, 4.953, 6.332], [8.474, 0.51, 16.058], [1.139, 9.95, 5.746], [4.522, 6.897, 12.999], [3.929, 5.54, 9.625], [8.544, 0.18, 9.057], [5.803, 9.532, 7.265], [6.145, 2.661, 7.803], [0.892, 7.412, 6.485], [7.179, 6.339, 8.492], [6.486, 9.028, 16.536], [1.271, 3.682, 9.141], [9.762, 9.465, 11.633], [2.012, 0.276, 8.721], [4.918, 3.121, 5.488], [3.063, 4.645, 10.717], [10.025, 1.533, 5.644], [1.888, 0.856, 10.185], [10.223, 7.324, 14.13], [6.052, 0.832, 12.627], [3.613, 2.255, 5.999], [4.15, 7.032, 10.36], [9.326, 5.953, 13.999], [2.011, 9.62, 22.925], [9.017, 7.949, 24.055], [0.278, 5.512, 22.447], [0.38, 6.222, 20.51], [9.102, 2.64, 21.837], [8.892, 2.55, 16.876], [9.027, 4.523, 22.952], [3.897, 4.317, 19.325], [5.438, 7.363, 20.015], [7.268, 6.704, 24.183], [9.009, 9.689, 18.992], [6.894, 0.949, 21.523], [5.515, 1.557, 23.629], [1.846, 4.057, 18.966], [5.402, 0.023, 18.903], [5.493, 5.445, 18.698], [9.266, 6.694, 18.433], [7.03, 8.62, 20.13], [3.758, 0.222, 23.462], [7.259, 0.221, 23.474], [5.515, 7.958, 24.049], [3.825, 8.707, 20.589], [3.693, 3.628, 21.367], [9.026, 1.369, 20.3], [3.836, 3.494, 17.499], [3.77, 9.144, 24.765], [4.212, 9.658, 14.828], [9.018, 1.553, 23.645], [0.162, 0.276, 19.707], [2.083, 2.365, 17.589], [3.568, 0.117, 19.76], [3.778, 5.516, 22.445], [9.13, 3.99, 19.51], [2.017, 1.557, 23.627], [7.234, 6.009, 20.447], [2.006, 7.05, 22.248], [7.127, 4.073, 19.203], [3.894, 1.075, 21.599], [7.49, 1.981, 18.357], [0.123, 8.782, 20.66], [1.994, 2.543, 21.82], [5.528, 4.53, 22.942], [0.118, 1.477, 17.865], [0.257, 0.219, 23.472], [5.508, 7.049, 22.243], [3.767, 6.702, 24.186], [8.924, 3.094, 15.02], [0.263, 9.139, 24.774], [2.095, 1.639, 19.86], [7.36, 0.333, 19.538], [7.257, 9.142, 24.774], [3.923, 6.371, 16.218], [2.027, 4.527, 22.944], [0.268, 6.698, 24.192], [7.31, 3.537, 21.43], [7.283, 5.514, 22.445], [0.322, 3.57, 21.472], [5.838, 0.849, 15.869], [3.716, 6.08, 20.487], [5.517, 9.622, 22.913], [4.557, 9.906, 16.879], [1.873, 9.608, 19.232], [0.097, 5.066, 18.815], [8.932, 7.782, 20.092], [5.514, 2.614, 21.87], [2.014, 7.952, 24.054], [5.439, 3.018, 19.789], [4.574, 7.993, 18.169], [0.464, 0.993, 21.663], [9.02, 7.046, 22.247], [9.011, 9.616, 22.928], [1.93, 7.801, 20.268], [7.47, 4.22, 17.206], [8.645, 6.036, 16.24], [1.894, 2.224, 15.686], [0.539, 10.032, 15.938], [7.437, 3.695, 9.928], [2.141, 6.796, 18.41], [5.328, 4.527, 16.229], [5.395, 7.67, 14.854], [5.188, 3.4, 14.438], [0.938, 4.223, 14.378], [4.494, 1.381, 14.075], [7.418, 4.114, 13.262], [6.687, 6.025, 15.254], [2.767, 8.729, 16.658], [2.433, 8.558, 12.626], [9.811, 7.824, 15.638], [3.269, 0.732, 17.695], [10.25, 4.393, 16.936]]}, "structure_after_r2SCAN": {"cell_angstrom": [10.5, 10.5, 30.0], "elements": "Si O Si O O O O Si Si Si O Si Si O O O O O Si O O O Si Si O O Si O O Si Si O Si O O O O O Si O O Si O O O O O Si Si O O O O Si Si O O O O O O Si Si O O O O Si O Si O O O Hf Hf O Hf Hf O Hf Hf O O O O O O O O O Hf Hf Hf O O O O O O O Hf Hf Hf Hf O O O O Hf O O O Hf O O Hf O O O O O Hf O O O O O Hf O O O O Hf O Hf Hf Hf Hf O O O O O Hf O Dy O Ba O O Dy Dy O Ba Dy Ba O O Ba O O O", "tags": "111110010000110110011101010101100001001110000101001011000001110010111011222111211211211111222111121211121212111112122212112122121112111112111221111111111111111111", "positions_angstrom": [[5.175, 7.316, 11.497], [10.097, 7.973, 10.821], [1.473, 4.13, 10.658], [2.619, 0.974, 12.681], [6.708, 9.436, 14.066], [4.228, 0.771, 6.173], [3.615, 0.023, 8.528], [10.003, 6.444, 10.27], [8.544, 1.323, 6.289], [1.654, 8.799, 6.793], [7.317, 7.693, 6.27], [6.32, 3.353, 6.325], [6.99, 5.472, 9.879], [5.374, 4.919, 9.446], [10.498, 6.438, 8.714], [6.412, 6.292, 11.221], [8.59, 5.705, 10.41], [3.289, 8.769, 6.624], [4.272, 9.977, 7.143], [5.669, 8.87, 11.602], [0.292, 0.09, 12.193], [9.871, 8.568, 13.192], [1.027, 1.058, 6.004], [6.998, 2.418, 9.118], [3.034, 5.487, 8.19], [7.159, 0.94, 9.687], [7.544, 6.204, 6.913], [0.927, 6.669, 14.071], [8.376, 9.32, 8.153], [2.864, 7.273, 17.118], [6.717, 10.25, 15.562], [3.107, 3.1, 7.299], [0.102, 6.146, 7.134], [7.594, 2.522, 5.74], [7.888, 10.376, 5.873], [8.082, 9.742, 11.842], [9.104, 5.886, 6.606], [1.35, 9.315, 8.335], [1.41, 1.19, 11.696], [9.652, 10.397, 10.116], [0.567, 5.422, 11.051], [2.081, 4.222, 7.834], [1.308, 1.248, 7.61], [0.946, 4.78, 6.827], [2.177, 1.953, 5.226], [1.067, 2.855, 11.636], [8.712, 1.345, 7.933], [6.621, 9.921, 12.466], [7.343, 9.203, 6.873], [6.665, 4.953, 6.332], [8.107, 0.492, 15.854], [1.139, 9.95, 5.746], [4.48, 7.004, 12.899], [3.901, 5.532, 9.623], [8.544, 0.18, 9.057], [5.803, 9.532, 7.265], [6.145, 2.661, 7.803], [0.892, 7.412, 6.485], [7.179, 6.339, 8.492], [6.149, 9.013, 16.467], [1.264, 3.664, 9.123], [9.67, 9.401, 11.658], [2.012, 0.276, 8.721], [4.918, 3.121, 5.488], [3.039, 4.612, 10.707], [10.025, 1.533, 5.644], [1.818, 0.834, 10.176], [9.882, 7.152, 14.084], [6.006, 0.897, 12.511], [3.613, 2.255, 5.999], [4.082, 7.044, 10.269], [8.964, 5.828, 13.788], [1.433, 9.499, 22.769], [8.439, 7.828, 23.899], [-0.3, 5.391, 22.29], [-0.157, 6.1, 20.35], [8.536, 2.526, 21.638], [8.374, 2.389, 16.811], [8.449, 4.402, 22.796], [3.301, 4.231, 19.155], [4.892, 7.231, 19.853], [6.69, 6.583, 24.027], [8.483, 9.488, 18.814], [6.249, 0.795, 21.351], [4.937, 1.435, 23.473], [1.28, 3.912, 18.937], [4.841, -0.074, 18.764], [4.912, 5.351, 18.54], [8.724, 6.397, 18.321], [6.493, 8.458, 19.976], [3.18, 0.1, 23.306], [6.681, 0.099, 23.317], [4.937, 7.836, 23.892], [3.283, 8.572, 20.394], [3.123, 3.511, 21.206], [8.43, 1.092, 20.251], [3.175, 3.464, 17.288], [3.192, 9.022, 24.609], [3.968, 9.591, 14.698], [8.44, 1.432, 23.489], [-0.394, 0.1, 19.602], [1.478, 2.241, 17.492], [3.004, -0.014, 19.595], [3.2, 5.394, 22.289], [8.491, 3.698, 19.53], [1.439, 1.436, 23.471], [6.658, 5.847, 20.291], [1.428, 6.929, 22.092], [6.513, 3.963, 19.12], [3.293, 0.941, 21.437], [6.988, 1.751, 18.22], [-0.406, 8.619, 20.509], [1.429, 2.425, 21.666], [4.95, 4.408, 22.786], [-0.469, 1.314, 17.852], [-0.321, 0.098, 23.316], [4.93, 6.928, 22.086], [3.189, 6.581, 24.03], [8.33, 3.274, 15.031], [-0.315, 9.018, 24.617], [1.528, 1.481, 19.691], [6.808, 0.133, 19.412], [6.679, 9.02, 24.618], [3.601, 6.318, 16.008], [1.449, 4.406, 22.788], [-0.31, 6.577, 24.036], [6.702, 3.384, 21.312], [6.705, 5.392, 22.289], [-0.237, 3.476, 21.282], [5.488, 0.82, 15.794], [3.141, 5.973, 20.338], [4.938, 9.5, 22.757], [4.117, 9.864, 16.751], [1.323, 9.449, 19.033], [-0.536, 4.768, 18.854], [8.414, 7.621, 19.905], [4.92, 2.47, 21.72], [1.436, 7.831, 23.898], [4.835, 2.904, 19.595], [4.16, 7.948, 17.95], [-0.087, 0.904, 21.519], [8.442, 6.924, 22.091], [8.433, 9.495, 22.772], [1.417, 7.641, 20.078], [6.935, 4.052, 17.169], [8.288, 5.644, 16.058], [1.058, 2.007, 15.642], [0.02, 9.834, 15.998], [7.38, 3.684, 9.961], [1.793, 6.688, 18.201], [4.858, 4.407, 16.123], [5.222, 7.584, 14.867], [4.746, 3.345, 14.289], [0.484, 4.018, 14.252], [4.37, 1.289, 13.89], [6.948, 4.099, 13.102], [6.319, 5.812, 15.156], [2.367, 8.628, 16.393], [2.239, 8.486, 13.009], [9.364, 7.568, 15.577], [2.735, 0.633, 17.51], [9.797, 4.083, 16.978]]}, "notes_on_the_results": {"known_limit": "Where our DFT code holds a lanthanide's 4f shell in the core, it uses pslibrary's PAW files with an added f projector. That projector was set by agreement with VASP, so a repeat in VASP isn't wholly independent. "}, "run_times": ["melt and quench of 2 cells with the learned potential PET-MAD, 64 runs (162 atoms): 2,044 to 5,319 s each on 4 vCPUs (AMD EPYC, Intel Xeon).", "r²SCAN relaxation in our DFT code, 128 runs (162 atoms): 120 to 1,355 s each on 16 vCPUs (AMD EPYC, Intel Xeon).", "HSE06 single point in our DFT code, 4 runs (162 atoms): 487 to 841 s each on 16 vCPUs (AMD EPYC)."]}